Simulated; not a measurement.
{"formula": "RbKSb2S4", "space_group": "C2", "property": "electric field gradients and quadrupole couplings", "method": {"name": "r²SCAN+rVV10", "program": "dft", "known_error": "In our tests on 74 crystals, 83 quadrupole couplings of various elements lay typically 10% from the measured ones, and within 25% four times in five, though small ones can be far off."}, "notes": ["The gradients are for atoms at rest. Vzz is the tensor's principal value of largest size. A coupling is the size of eQVzz/h, for the isotope's tabulated quadrupole moment Q (Stone, IAEA, INDC(NDS)-0833, 2021). A site's number counts its element's sites in the structure's order.", "Spin–orbit coupling is left out, which can move the gradients at and beside Sb. In our tests it moved some heavy elements' by next to nothing, and Bi's in Bi₂Se₃ by over half.", "The remaining notes are on the crystal's structure and ground state.", "The gap in r²SCAN+rVV10 is typically 20 to 30% too narrow, by our tests."], "caution": "Some of these results are doubtful; see the notes after them.", "values": {"sites": {"Rb": {"Vzz_1e21_V_per_m2": 3.79, "asymmetry": 0.51, "isotope": "87Rb", "quadrupole_coupling_size_MHz": 12.2, "highest_NQR_line_MHz": 6.38}, "K": {"Vzz_1e21_V_per_m2": 1.32, "asymmetry": 0.52, "isotope": "39K", "quadrupole_coupling_size_MHz": 1.93, "highest_NQR_line_MHz": 1.01}, "Sb1": {"Vzz_1e21_V_per_m2": -26.0, "asymmetry": 0.71, "Vzz_axis": "along b", "isotope": "121Sb", "quadrupole_coupling_size_MHz": 341, "highest_NQR_line_MHz": 94.5}, "Sb2": {"Vzz_1e21_V_per_m2": -25.8, "asymmetry": 0.73, "Vzz_axis": "along b", "isotope": "121Sb", "quadrupole_coupling_size_MHz": 339, "highest_NQR_line_MHz": 93.8}, "S1": {"Vzz_1e21_V_per_m2": 12.1, "asymmetry": 0.75, "isotope": "33S", "quadrupole_coupling_size_MHz": 20.4, "highest_NQR_line_MHz": 11.1}, "S2": {"Vzz_1e21_V_per_m2": 12.3, "asymmetry": 0.89, "isotope": "33S", "quadrupole_coupling_size_MHz": 20.7, "highest_NQR_line_MHz": 11.6}}}, "structure": {"cell": {"a": 8.987, "b": 9.176, "c": 6.865, "beta": 121.41}, "sites": [["Rb", "2a", 0, 0, 0], ["K", "2b", 0, 0.7151, 0.5], ["Sb", "2a", 0, 0.4516, 0], ["Sb", "2b", 0, 0.2652, 0.5], ["S", "4c", 0.1989, 0.4299, 0.4675], ["S", "4c", 0.2003, 0.2869, 0.9709]], "relaxed_in": "r²SCAN+rVV10", "starting_structure": "a calculated one from the Open Quantum Materials Database"}, "ground_state": {"method": "r²SCAN+rVV10", "program": "dft", "energy_above_hull_meV_per_atom": 12, "magnetic_order": "none"}, "notes_on_the_results": {"notes": ["By Löwdin's projections, Sb1's p orbital along the axis of Vzz holds 1.01 electrons, and the two across it 0.74 each on average; Sb2's p orbital along the axis of Vzz holds 1.01 electrons, and the two across it 0.74 each on average. These counts move charge from anions to cations, so they compare only between sites with like neighbours, and to about 0.03 electron. In our tests such counts followed large changes of a gradient, but not always those of about 10%.", "Where the asymmetry is near 1, Vzz's sign and axis say little."]}, "run_times": {"this_property": ["r²SCAN+rVV10 single point with electric field gradients (8 atoms, 175 k-points): 43 s on 4 vCPUs (Intel Xeon).", "r²SCAN+rVV10 single point (8 atoms, 175 k-points): 53 s on 4 vCPUs (Intel Xeon).", "Together these used 6.4 vCPU-minutes."]}}